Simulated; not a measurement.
{"material": "amorphous SiO₂/largely crystalline HfO₂ with an oxide layer of 50% Ra and 50% Th", "family": "dipole layers between amorphous silica and largely crystalline hafnia", "design": {"dopant": "Ra", "codopant": "Th", "share": 50}, "added_cations_1e14_per_cm2": {"Ra": 3.63, "Th": 3.63}, "method": "Learned potentials made this structure. NEP89 quenched the two films, and PET-MAD relaxed them, and then, with every mass set to 25 u, melted the middle of the stack at 5000 K, held it at 3200 K for 4.5 ps, cooled it to 1400 K in 9 ps and then to 100 K, and relaxed it. r²SCAN at 500 eV (PAW, Γ point, dipole correction) then relaxed it for up to 12 steps, towards 0.12 eV/Å. Atoms tagged 0 stayed where the potentials put them, and those tagged 2 moved as one body. The undoped stacks' and crystalline oxides' values were calculated beforehand in the DFT code, with the same PAW files. A threshold shift is the vacuum step of a blank, which is the same stack with a layer of HfO₂, less this stack's.", "check_against_measurements": "This method missed its check: for six elements, differences between mean shifts were 0.32 V off, where 0.25 was allowed and predicting no change gives 0.44. That supports a large change's direction, and not its size. The other quantities are unchecked. No measured shift was compared for Ra. No measured shift was compared for Th.", "limits": "There is no silicon channel, gate metal or fixed charge, and the layer was put at the interface by hand. The potentials have no explicit long-range electrostatics. PET-MAD's energies favour large dipoles more than r²SCAN's do, so it probably exaggerates differences between layers. The slab's free faces can set its gap. The melt's height is fixed by an assumed volume for each oxide, which the added thickness mostly repeats.", "note": "This is one small glass. Its step scatters from glass to glass by 0.6 to 1.2 V, depending on the layer, so only the mean of many is a prediction. A state's shares are as the DFT code divides it among the atoms, and another division would give other shares.", "zero_of_the_shifts": "The blank only adds HfO₂ to HfO₂, which should shift nothing, yet its vacuum step lies 0.26 ± 0.05 V from that of the stack with no layer, for an unknown cause. So the zero of these shifts is unsure by about that much, and those from the blank were mostly more negative than the measured ones.", "threshold_shift_of_all_cells_V": {"mean": -0.759, "standard_error": 0.076, "cells": 128, "mean_from_the_stack_with_no_layer": -0.494}, "r2SCAN": {"vacuum_step_hafnia_less_silica_eV": -0.902, "slab_gap_eV": 3.955, "highest_filled_state_shares": {"Si": 0.0, "O": 0.85, "Hf": 0.01, "Th": 0.11, "Ra": 0.02}, "lowest_empty_state_shares": {"Si": 0.05, "O": 0.57, "Hf": 0.04, "Th": 0.17, "Ra": 0.17}, "threshold_shift_V": -0.725, "largest_force_left_eV_per_angstrom": 0.059, "dopants": {"Ra": {"effective_coordination_number": 5.23, "oxygen_bond_angstrom": 2.728, "share_of_its_oxygens_on_Si": 0.39, "share_of_its_oxygens_on_Hf": 0.61}, "Th": {"effective_coordination_number": 6.23, "oxygen_bond_angstrom": 2.357, "share_of_its_oxygens_on_Si": 0.36, "share_of_its_oxygens_on_Hf": 0.59}}, "Si_O_Si_bridges": 43, "oxygens_on_one_Si": 10, "O_O_bonds": 0}, "structure_from_the_learned_potentials": {"cell_angstrom": [10.5, 10.5, 30.0], "elements": "Si Si O O Si O O Si O Si Si Si O O O O Si Si O O O O Si O O O O O Si O Si O O O O O Si O Si O Si O O O O O O O O O Si O Si Si Si Si O Si O O O O O Si Si O O O O O O Si O O O O O O Hf O O O O O Hf O O Hf O Hf O O Hf O O O Hf Hf O Hf Hf O O Hf O O O O Hf Hf O Hf Hf Hf O O O O Hf O O O O O O O Hf O Hf Hf O O Hf O O O O Hf Hf Hf O Hf O O O O Th O O O Th O O Ra O O Th O O Th Ra Ra Ra O", "tags": "10011110111001011101001010100101101010011100011111101000111000010011101011221221211222222111112112122221121222212121111222111111212221212121112211111111111111111111", "positions_angstrom": [[4.879, 3.3, 11.125], [10.06, 7.42, 6.358], [2.42, 7.739, 7.497], [3.794, 7.814, 9.725], [8.348, 5.892, 14.599], [0.528, 3.46, 9.464], [5.85, 5.98, 9.689], [6.4, 3.985, 6.905], [5.347, 10.076, 10.401], [3.913, 2.56, 13.911], [7.587, 0.105, 12.737], [7.18, 6.887, 6.052], [9.618, 8.591, 7.41], [2.946, 1.434, 13.144], [2.889, 2.609, 8.421], [8.524, 9.244, 12.75], [0.866, 4.164, 10.872], [6.958, 4.766, 9.608], [6.654, 5.325, 5.962], [1.336, 5.668, 10.732], [2.307, 5.9, 5.701], [6.117, 7.909, 5.322], [4.889, 6.874, 10.668], [0.992, 3.598, 6.895], [4.017, 4.238, 10.106], [8.722, 7.001, 5.493], [0.6, 8.609, 13.008], [6.251, 1.048, 8.469], [8.091, 9.01, 7.775], [3.847, 6.312, 11.752], [3.432, 8.661, 8.347], [1.805, 0.69, 10.709], [8.923, 4.758, 15.534], [0.709, 1.144, 8.342], [6.384, 3.532, 10.556], [4.889, 4.062, 7.474], [8.955, 5.472, 11.766], [2.571, 5.163, 8.176], [4.986, 8.916, 5.947], [0.932, 9.058, 9.752], [1.466, 10.491, 9.252], [9.604, 6.97, 11.775], [0.806, 8.001, 5.454], [0.138, 6.085, 7.119], [6.625, 2.439, 6.324], [6.035, 10.086, 12.981], [7.52, 0.73, 11.18], [7.976, 5.377, 13.072], [10.06, 4.276, 11.904], [8.272, 5.302, 10.343], [5.126, 9.333, 11.851], [2.778, 10.134, 8.34], [9.583, 8.079, 12.979], [1.266, 2.675, 8.23], [3.678, 4.028, 8.541], [6.469, 0.862, 6.844], [5.85, 7.874, 11.53], [2.658, 1.726, 11.554], [4.146, 1.87, 10.911], [7.447, 4.266, 8.104], [7.717, 10.283, 6.788], [4.834, 8.659, 7.553], [3.55, 8.438, 5.26], [6.735, 0.166, 9.814], [1.484, 5.181, 6.95], [7.299, 7.582, 7.538], [1.856, 3.148, 11.679], [7.774, 9.526, 9.271], [8.156, 1.021, 13.945], [5.354, 0.035, 5.919], [3.583, 9.112, 12.235], [2.321, 7.546, 5.882], [2.972, 2.862, 18.822], [10.303, 0.898, 20.599], [3.672, 4.502, 24.689], [6.117, 7.997, 24.737], [2.704, 6.446, 19.003], [6.437, 6.245, 22.925], [7.554, 0.997, 23.204], [0.012, 9.472, 18.882], [3.716, 6.242, 22.728], [10.285, 8.01, 20.924], [0.182, 6.051, 19.32], [8.971, 9.744, 22.728], [7.555, 4.496, 23.211], [8.925, 7.997, 24.685], [3.671, 0.998, 24.68], [2.306, 7.994, 23.206], [6.112, 0.992, 24.729], [3.939, 2.622, 20.633], [7.81, 0.974, 21.099], [3.419, 8.582, 15.721], [1.238, 7.949, 19.506], [5.623, 2.953, 19.67], [8.919, 0.999, 24.681], [7.717, 9.752, 19.036], [7.695, 8.033, 16.734], [10.219, 6.244, 24.314], [2.478, 8.012, 21.098], [2.306, 4.496, 23.211], [4.97, 9.742, 24.308], [6.436, 2.747, 22.922], [1.191, 9.745, 22.926], [9.023, 6.41, 20.489], [1.737, 4.171, 17.016], [6.116, 4.492, 24.74], [6.201, 1.233, 17.414], [8.964, 2.75, 22.728], [4.968, 6.243, 24.316], [2.302, 0.997, 23.209], [3.715, 2.753, 22.73], [1.662, 4.606, 18.966], [7.557, 7.994, 23.21], [6.49, 1.068, 19.465], [1.187, 6.244, 22.919], [2.53, 1.048, 20.919], [7.75, 7.98, 21.061], [4.954, 8.163, 20.938], [9.152, 2.609, 20.552], [8.923, 4.502, 24.686], [3.719, 9.742, 22.724], [1.186, 2.745, 22.919], [2.867, 4.519, 20.907], [5.186, 9.883, 19.057], [2.775, 1.028, 16.897], [0.323, 3.243, 19.581], [3.463, 3.065, 16.672], [6.742, 9.58, 15.837], [10.218, 9.744, 24.315], [3.937, 6.384, 20.628], [0.867, 7.992, 24.736], [0.862, 0.997, 24.738], [4.968, 2.745, 24.315], [8.32, 4.532, 20.845], [0.866, 4.493, 24.736], [7.116, 6.613, 15.379], [3.675, 7.996, 24.679], [3.796, 9.827, 20.608], [10.217, 2.745, 24.313], [6.353, 8.076, 19.484], [5.84, 7.901, 17.525], [9.168, 9.733, 20.508], [6.442, 9.743, 22.917], [8.965, 6.247, 22.728], [9.378, 7.176, 14.346], [8.108, 7.0, 18.64], [1.893, 7.712, 11.298], [4.645, 1.889, 15.168], [4.779, 3.436, 12.766], [2.558, 9.533, 18.966], [1.186, 1.032, 18.719], [4.746, 4.486, 16.713], [9.21, 9.278, 16.428], [4.422, 6.34, 14.733], [5.632, 6.085, 19.725], [10.355, 1.375, 16.708], [8.209, 0.776, 16.333], [5.047, 0.916, 20.977], [2.93, 3.635, 14.664], [4.68, 10.029, 16.747], [6.908, 4.496, 17.964], [0.296, 3.283, 14.788], [1.216, 9.705, 15.288], [8.23, 2.166, 18.836]]}, "structure_after_r2SCAN": {"cell_angstrom": [10.5, 10.5, 30.0], "elements": "Si Si O O Si O O Si O Si Si Si O O O O Si Si O O O O Si O O O O O Si O Si O O O O O Si O Si O Si O O O O O O O O O Si O Si Si Si Si O Si O O O O O Si Si O O O O O O Si O O O O O O Hf O O O O O Hf O O Hf O Hf O O Hf O O O Hf Hf O Hf Hf O O Hf O O O O Hf Hf O Hf Hf Hf O O O O Hf O O O O O O O Hf O Hf Hf O O Hf O O O O Hf Hf Hf O Hf O O O O Th O O O Th O O Ra O O Th O O Th Ra Ra Ra O", "tags": "10011110111001011101001010100101101010011100011111101000111000010011101011221221211222222111112112122221121222212121111222111111212221212121112211111111111111111111", "positions_angstrom": [[4.952, 3.36, 11.069], [10.06, 7.42, 6.358], [2.42, 7.739, 7.497], [3.808, 7.829, 9.711], [8.129, 6.04, 14.437], [0.506, 3.486, 9.432], [5.876, 6.035, 9.705], [6.4, 3.985, 6.905], [5.359, 10.099, 10.353], [3.924, 2.802, 13.806], [7.629, 0.258, 12.664], [7.18, 6.887, 6.052], [9.618, 8.591, 7.41], [2.972, 1.611, 13.098], [2.889, 2.609, 8.421], [8.578, 9.397, 12.656], [0.86, 4.249, 10.809], [6.996, 4.835, 9.585], [6.654, 5.325, 5.962], [1.344, 5.746, 10.646], [2.307, 5.9, 5.701], [6.117, 7.909, 5.322], [4.905, 6.924, 10.68], [0.992, 3.598, 6.895], [4.06, 4.29, 10.072], [8.722, 7.001, 5.493], [0.624, 8.606, 13.06], [6.251, 1.048, 8.469], [8.091, 9.01, 7.775], [3.838, 6.387, 11.749], [3.432, 8.661, 8.347], [1.85, 0.771, 10.69], [8.673, 4.894, 15.371], [0.709, 1.144, 8.342], [6.453, 3.59, 10.512], [4.889, 4.062, 7.474], [8.956, 5.599, 11.668], [2.571, 5.163, 8.176], [4.986, 8.916, 5.947], [0.942, 9.106, 9.788], [1.486, 10.521, 9.268], [9.622, 7.084, 11.736], [0.806, 8.001, 5.454], [0.138, 6.085, 7.119], [6.625, 2.439, 6.324], [6.078, 10.217, 12.894], [7.543, 0.83, 11.089], [7.89, 5.52, 12.891], [10.059, 4.396, 11.846], [8.345, 5.419, 10.211], [5.156, 9.408, 11.822], [2.778, 10.134, 8.34], [9.576, 8.19, 12.954], [1.266, 2.675, 8.23], [3.678, 4.028, 8.541], [6.469, 0.862, 6.844], [5.859, 7.934, 11.533], [2.706, 1.839, 11.497], [4.201, 1.936, 10.856], [7.447, 4.266, 8.104], [7.717, 10.283, 6.788], [4.834, 8.659, 7.553], [3.55, 8.438, 5.26], [6.753, 0.186, 9.794], [1.484, 5.181, 6.95], [7.299, 7.582, 7.538], [1.879, 3.249, 11.595], [7.78, 9.526, 9.263], [8.218, 1.251, 13.778], [5.354, 0.035, 5.919], [3.61, 9.2, 12.191], [2.321, 7.546, 5.882], [2.96, 3.408, 18.592], [10.303, 1.474, 20.355], [3.699, 5.089, 24.414], [6.145, 8.583, 24.462], [2.718, 7.013, 18.724], [6.464, 6.831, 22.649], [7.581, 1.583, 22.929], [0.018, 10.047, 18.632], [3.744, 6.828, 22.453], [10.297, 8.574, 20.65], [0.202, 6.62, 19.046], [8.998, 10.331, 22.452], [7.582, 5.082, 22.935], [8.952, 8.583, 24.41], [3.698, 1.584, 24.404], [2.333, 8.58, 22.931], [6.14, 1.579, 24.454], [3.947, 3.189, 20.378], [7.814, 1.554, 20.842], [3.344, 9.111, 15.555], [1.248, 8.516, 19.238], [5.628, 3.508, 19.438], [8.946, 1.585, 24.406], [7.755, 10.361, 18.75], [7.661, 8.387, 16.336], [10.246, 6.831, 24.038], [2.486, 8.575, 20.833], [2.333, 5.082, 22.936], [4.998, 10.329, 24.033], [6.463, 3.333, 22.647], [1.218, 10.332, 22.651], [9.03, 6.986, 20.176], [1.754, 4.704, 16.764], [6.143, 5.078, 24.465], [6.205, 1.74, 17.184], [8.992, 3.336, 22.453], [4.995, 6.83, 24.041], [2.33, 1.583, 22.934], [3.743, 3.339, 22.455], [1.668, 5.17, 18.694], [7.584, 8.581, 22.935], [6.485, 1.63, 19.216], [1.214, 6.83, 22.644], [2.546, 1.609, 20.678], [7.767, 8.566, 20.776], [4.971, 8.721, 20.666], [9.164, 3.191, 20.273], [8.95, 5.089, 24.411], [3.746, 10.329, 22.449], [1.213, 3.332, 22.644], [2.871, 5.094, 20.648], [5.22, 10.414, 18.816], [2.751, 1.502, 16.726], [0.323, 3.815, 19.3], [3.458, 3.512, 16.499], [6.752, 10.009, 15.597], [10.245, 10.33, 24.04], [3.949, 6.954, 20.348], [0.895, 8.579, 24.461], [0.889, 1.583, 24.463], [4.995, 3.332, 24.04], [8.339, 5.112, 20.58], [0.893, 5.079, 24.461], [6.909, 6.844, 15.134], [3.702, 8.582, 24.403], [3.822, 10.378, 20.341], [10.244, 3.332, 24.038], [6.371, 8.612, 19.184], [5.845, 8.374, 17.251], [9.178, 10.308, 20.238], [6.469, 10.33, 22.641], [8.992, 6.833, 22.453], [9.199, 7.32, 14.297], [8.124, 7.549, 18.35], [1.928, 7.768, 11.333], [4.676, 2.185, 15.058], [4.848, 3.57, 12.672], [2.579, 10.079, 18.724], [1.198, 1.565, 18.479], [4.735, 4.901, 16.518], [9.215, 9.602, 16.144], [4.231, 6.761, 14.752], [5.649, 6.649, 19.484], [10.364, 1.819, 16.505], [8.23, 1.14, 16.234], [5.047, 1.474, 20.719], [2.94, 3.918, 14.466], [4.648, 10.498, 16.513], [6.958, 4.999, 17.724], [0.284, 3.678, 14.614], [1.187, 10.31, 14.986], [8.25, 2.711, 18.585]]}, "run_times": ["melt and quench of 2 cells with the learned potential PET-MAD, 64 runs (164 atoms): 2,146 to 8,077 s each on 4 vCPUs (AMD EPYC, Intel Xeon).", "r²SCAN relaxation, 128 runs (164 atoms): 296 to 2,464 s each on 16 vCPUs (AMD EPYC, Intel Xeon).", "HSE06 single point, 4 runs (164 atoms): 992 to 1,272 s each on 16 vCPUs (Intel Xeon)."]}